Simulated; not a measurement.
{"material": "P4/mmm MnIr(101) on P-6m2 WC(10-10)", "family": "joints between two conductors", "design": {"substrate": "WC", "film": "MnIr", "fit": 1}, "method": "One abrupt interface between two stoichiometric slabs in vacuum, at 0 K, with the film strained to the substrate. Indices are on the axes of each space group's standard setting. Each crystal was relaxed beforehand in r²SCAN+rVV10 in VASP. The learned potential PET-MAD ranked its faces and endings, and with D3 chose the arrangement, and but for magnetic metals and some other magnets set the film's thinning and inner displacements and each slab's far face, which DFT holds as they are. r²SCAN+rVV10 in our DFT code (PAW, 480 eV, dipole correction) relaxed up to 6 Å on each side of the interface, and the same atoms of each slab alone, for up to three pairs of endings. The values are those of the pair with the highest work of separation less the cost of its two cuts, which is the potential's less what the bare slabs gain in DFT.", "check_against_measurements": {"summary": "The works were compared with published values for 30 pairs. The 6 pairs of solid elements, whose values rest on estimated surface energies, were 0.27 J/m² off (root mean square), but the 24 of a metal on a carbide, nitride or boride, mostly measured as liquid drops and then raised by 28% (the median by which the solid metals' calculated surface energies exceed their liquids' measured surface tensions), were 1.3 J/m² too high on average, and their differences hardly beat predicting none (1.15 against 1.26 J/m²). The work functions of 41 faces, nearly all of elements, were 0.31 eV off, and 0.11 eV too low on average. Works between other compounds, and the distance, are unchecked. About a fifth of the library was added after this comparison: most of its magnets, ordered alloys and semimetals, every crystal of over 24 atoms, and those with Pr, Nd or a noble gas.", "properties": {"work of separation": {"bar": "missed, with an error in a change of 1.18 J/m², against a bar of 0.45 and 1.44 for predicting no change", "least_change_taken_as_resolved": "1.45 J/m²"}, "contact potential": {"bar": "missed, with an error in a change of 0.41 eV, against a bar of 0.30 and 0.82 for predicting no change", "least_change_taken_as_resolved": "0.45 eV"}}}, "warnings": ["r²SCAN often makes a magnetic metal's moments too large, as it may MnIr's.", "Nothing tests how far the two crystals would react in time, or whether this interface could be grown. Other faces, endings or oxygen contents can give very different values."], "substrate": {"formula": "WC", "space_group": "P-6m2", "lattice_lengths_A": [2.905, 2.905, 2.833], "face": "(10-10)", "cells_in_the_ending": 1, "outer_planes_before_relaxing": "C, W at 0.8 Å, C at 2.5 Å", "on_the_relaxed_bare_face": "each element's outermost atom lies at a depth of 0.0 Å for C and 0.6 Å for W", "bare_work_function_eV": 5.47}, "film": {"formula": "MnIr", "space_group": "P4/mmm", "lattice_lengths_A": [2.728, 2.728, 3.598], "face": "(101)", "cells_in_the_ending": 1, "outer_planes_before_relaxing": "Mn₂Ir₂, Mn₂Ir₂ at 2.2 Å", "on_the_relaxed_bare_face": "each element's outermost atom lies at a depth of 0.0 Å for Mn and 0.2 Å for Ir", "note": "The lattice lengths are the unstrained crystal's, and the bare levels the strained film's.", "bare_work_function_eV": 4.94}, "fit": "2 cells of MnIr(101) on 6 of WC(10-10), with [010] along [0001], in 49.4 Å² and 108 atoms; the film is strained by +3.8% and −3.5% in the plane and −0.2% along its normal", "values": {"work_of_separation_J_per_m2": 4.97, "shortest_distance_across_A": 1.99, "contact_potential_eV": -0.53}, "standard_errors": {}, "definitions": {"work_of_separation_J_per_m2": "The energy to part the interface into two relaxed slabs, with the film still strained.", "shortest_distance_across_A": "The shortest distance between an atom of the substrate and one of the film.", "contact_potential_eV": "The film's work function less the substrate's, on the bare faces that join."}, "search": ["the learned potential PET-MAD, with D3's dispersion, relaxed 32 placings, and has a work of separation of 4.90 J/m² for this one", "WC ends, before relaxing and in one cell of its face, in C, W at 0.8 Å, C at 2.5 Å", "MnIr ends, before relaxing and in one cell of its face, in Mn₂Ir₂, Mn₂Ir₂ at 2.2 Å", "MnIr's (101) is (111) on the fcc-like axes that are often used for it", "the potential has no spin, and was given V in place of Mn", "in the search, magnetic MnIr kept its bulk's structure throughout"], "other_endings": [], "bonding": "shortest distance across 1.99 Å (Ir–C, the film's atom first); contacts within 1.17 times their covalent radii and 0.7 Å of both atoms' shortest: Ir–C 12.2 per nm² at 1.99–2.22 Å, Mn–C 16.2 per nm² at 2.39–2.41 Å, Mn–W 8.1 per nm² at 2.75–2.77 Å, Ir–W 8.1 per nm² at 2.88 Å", "magnetism": ["bulk MnIr is antiferromagnetic, with 3.4 µB on Mn, which came lowest from 6 collinear starts in VASP's r²SCAN before it was relaxed, by 252 meV for each magnetic atom; longer and non-collinear orders weren't tried, and the real crystal's may differ", "in our DFT code's spheres, which differ from VASP's, its magnetic atoms nearest the interface have 3.4 to 3.5 µB on Mn, against 3.8 µB on Mn at the bare face; inside the slab they have 3.3 to 3.4 µB on Mn", "MnIr's cells are counted as magnetic ones, and its slab's moments needn't cancel", "with spins started as in the bulk, the joined cell has 0.0 µB, and its parts 0.0"], "moments_of_the_structures_atoms_bohr_magnetons": [0.0, 0.0, 0.0, -0.0, 0.0, 0.0, -0.0, -0.0, 0.01, -0.0, -0.0, 0.0, 0.0, -0.0, -0.0, 0.0, -0.0, 0.0, 0.01, 0.0, 0.0, 0.0, -0.0, 0.0, -0.0, 0.0, -0.0, 0.0, -0.0, -0.0, -0.0, 0.0, -0.0, 0.0, -0.0, -0.0, 0.0, 0.0, -0.01, 0.0, 0.0, 0.0, -0.0, 0.0, 0.0, -0.0, 0.0, -0.0, -0.01, -0.0, -0.0, 0.0, 0.0, 0.0, 0.0, -0.0, 0.0, -0.0, 0.0, 0.0, 3.79, -0.0, -3.79, 0.0, 3.45, -0.0, -3.45, 0.0, 3.34, 0.0, -3.35, -0.0, 3.36, -0.0, -3.37, 0.0, 3.39, -0.0, -3.44, 0.0, 3.47, -0.0, -3.44, -0.0, 3.79, 0.0, -3.78, -0.0, 3.45, -0.0, -3.45, 0.0, 3.35, 0.0, -3.34, -0.0, 3.37, 0.0, -3.36, -0.0, 3.44, -0.0, -3.39, 0.0, 3.44, 0.0, -3.47, 0.0], "structure": {"cell_A": [[5.666, 0.0, 0.0], [0.0, 8.715, 0.0], [0.0, 0.0, 38.4]], "symbols": "W C W C W C W C W C W C W C W C W C W C W C W C W C W C W C W C W C W C W C W C W C W C W C W C W C W C W C W C W C W C Mn Ir Mn Ir Mn Ir Mn Ir Mn Ir Mn Ir Mn Ir Mn Ir Mn Ir Mn Ir Mn Ir Mn Ir Mn Ir Mn Ir Mn Ir Mn Ir Mn Ir Mn Ir Mn Ir Mn Ir Mn Ir Mn Ir Mn Ir Mn Ir", "substrate_atoms": 60, "positions_from_the_learned_potential_A": [[5.66, 8.71, 7.49], [1.41, 1.45, 8.22], [5.66, 1.45, 9.92], [1.41, 8.71, 10.78], [0.0, 0.0, 12.45], [1.42, 1.45, 13.29], [0.0, 1.45, 14.95], [1.42, 8.69, 15.79], [0.0, 8.71, 17.48], [1.42, 1.46, 18.04], [5.66, 2.9, 7.49], [1.41, 4.36, 8.22], [5.66, 4.36, 9.92], [1.41, 2.9, 10.78], [0.0, 2.9, 12.45], [1.42, 4.36, 13.29], [0.0, 4.37, 14.99], [1.42, 2.93, 15.78], [0.0, 2.91, 17.46], [1.42, 4.3, 18.39], [5.66, 5.81, 7.49], [1.41, 7.26, 8.22], [5.66, 7.26, 9.92], [1.41, 5.81, 10.78], [0.0, 5.81, 12.45], [1.42, 7.26, 13.29], [0.0, 7.25, 14.99], [1.42, 5.81, 15.86], [0.0, 5.81, 17.54], [1.42, 7.29, 18.4], [2.83, 8.71, 7.49], [4.25, 1.45, 8.22], [2.83, 1.45, 9.92], [4.24, 8.71, 10.78], [2.83, 0.0, 12.45], [4.25, 1.45, 13.29], [2.84, 1.45, 14.95], [4.25, 8.69, 15.79], [2.84, 8.71, 17.48], [4.25, 1.46, 18.04], [2.83, 2.9, 7.49], [4.25, 4.36, 8.22], [2.83, 4.36, 9.92], [4.24, 2.9, 10.78], [2.83, 2.9, 12.45], [4.25, 4.36, 13.29], [2.84, 4.37, 14.99], [4.25, 2.93, 15.78], [2.84, 2.91, 17.46], [4.25, 4.3, 18.39], [2.83, 5.81, 7.49], [4.25, 7.26, 8.22], [2.83, 7.26, 9.92], [4.24, 5.81, 10.78], [2.83, 5.81, 12.45], [4.25, 7.26, 13.29], [2.84, 7.25, 14.99], [4.25, 5.81, 15.86], [2.84, 5.81, 17.54], [4.25, 7.29, 18.4], [0.0, 4.37, 30.91], [4.25, 2.19, 30.91], [0.0, 0.02, 30.91], [1.42, 2.19, 30.91], [0.0, 1.61, 28.74], [1.42, 3.79, 28.74], [0.0, 5.96, 28.74], [4.25, 3.79, 28.74], [0.0, 7.55, 26.57], [4.25, 5.38, 26.57], [0.0, 3.2, 26.57], [1.42, 5.38, 26.57], [0.0, 4.79, 24.4], [4.25, 2.61, 24.4], [0.0, 0.43, 24.4], [1.42, 2.61, 24.4], [0.0, 2.02, 22.23], [1.42, 4.2, 22.23], [0.0, 6.38, 22.23], [4.25, 4.2, 22.23], [0.0, 7.97, 20.06], [1.42, 1.43, 20.06], [0.0, 3.61, 20.06], [1.42, 5.79, 20.06], [2.84, 0.02, 30.91], [1.42, 6.55, 30.91], [2.84, 4.37, 30.91], [4.25, 6.55, 30.91], [2.84, 5.96, 28.74], [4.25, 8.14, 28.74], [2.84, 1.61, 28.74], [1.42, 8.14, 28.74], [2.84, 3.2, 26.57], [1.42, 1.02, 26.57], [2.84, 7.55, 26.57], [4.25, 1.02, 26.57], [2.84, 0.43, 24.4], [1.42, 6.97, 24.4], [2.84, 4.79, 24.4], [4.25, 6.97, 24.4], [2.84, 6.38, 22.23], [4.25, 8.56, 22.23], [2.84, 2.02, 22.23], [1.42, 8.56, 22.23], [2.84, 3.61, 20.06], [4.25, 5.79, 20.06], [2.84, 7.97, 20.06], [4.25, 1.43, 20.06]], "relaxed_positions_A": [[5.66, 8.71, 7.49], [1.41, 1.45, 8.22], [5.66, 1.45, 9.92], [1.41, 8.71, 10.78], [0.0, 0.0, 12.45], [1.42, 1.45, 13.29], [-0.0, 1.45, 14.96], [1.42, 8.7, 15.8], [-0.0, 8.71, 17.47], [1.42, 1.45, 18.06], [5.66, 2.9, 7.49], [1.41, 4.36, 8.22], [5.66, 4.36, 9.92], [1.41, 2.9, 10.78], [0.0, 2.9, 12.45], [1.42, 4.36, 13.29], [-0.0, 4.36, 14.97], [1.42, 2.92, 15.8], [-0.0, 2.9, 17.47], [1.42, 4.36, 18.32], [5.66, 5.81, 7.49], [1.41, 7.26, 8.22], [5.66, 7.26, 9.92], [1.41, 5.81, 10.78], [0.0, 5.81, 12.45], [1.42, 7.26, 13.29], [-0.0, 7.25, 14.97], [1.42, 5.81, 15.8], [0.0, 5.81, 17.48], [1.42, 7.26, 18.33], [2.83, 8.71, 7.49], [4.25, 1.45, 8.22], [2.83, 1.45, 9.92], [4.24, 8.71, 10.78], [2.83, 0.0, 12.45], [4.25, 1.45, 13.29], [2.83, 1.45, 14.96], [4.25, 8.7, 15.8], [2.83, 8.71, 17.47], [4.25, 1.45, 18.06], [2.83, 2.9, 7.49], [4.25, 4.36, 8.22], [2.83, 4.36, 9.92], [4.24, 2.9, 10.78], [2.83, 2.9, 12.45], [4.25, 4.36, 13.29], [2.83, 4.36, 14.97], [4.25, 2.92, 15.8], [2.83, 2.9, 17.47], [4.25, 4.36, 18.32], [2.83, 5.81, 7.49], [4.25, 7.26, 8.22], [2.83, 7.26, 9.92], [4.24, 5.81, 10.78], [2.83, 5.81, 12.45], [4.25, 7.26, 13.29], [2.83, 7.25, 14.97], [4.25, 5.81, 15.8], [2.83, 5.81, 17.48], [4.25, 7.26, 18.33], [0.0, 4.14, 30.92], [4.25, 1.96, 30.92], [0.0, -0.21, 30.92], [1.42, 1.96, 30.92], [0.0, 1.38, 28.75], [1.42, 3.56, 28.75], [0.0, 5.73, 28.75], [4.25, 3.56, 28.75], [0.0, 7.32, 26.58], [4.25, 5.15, 26.58], [0.0, 2.97, 26.58], [1.42, 5.15, 26.58], [0.0, 4.65, 24.43], [4.25, 2.48, 24.42], [0.0, 0.3, 24.43], [1.42, 2.48, 24.42], [0.0, 1.97, 22.24], [1.42, 4.16, 22.26], [0.0, 6.31, 22.22], [4.25, 4.16, 22.26], [0.0, 7.95, 20.13], [1.42, 1.45, 20.06], [0.0, 3.64, 20.13], [1.42, 5.78, 19.99], [2.84, -0.21, 30.92], [1.42, 6.32, 30.92], [2.84, 4.14, 30.92], [4.25, 6.32, 30.92], [2.84, 5.73, 28.75], [4.25, 7.91, 28.75], [2.84, 1.38, 28.75], [1.42, 7.91, 28.75], [2.84, 2.97, 26.58], [1.42, 0.79, 26.58], [2.84, 7.32, 26.58], [4.25, 0.79, 26.58], [2.84, 0.3, 24.43], [1.42, 6.83, 24.42], [2.84, 4.65, 24.43], [4.25, 6.83, 24.42], [2.84, 6.31, 22.22], [4.25, 8.51, 22.27], [2.84, 1.97, 22.24], [1.42, 8.51, 22.27], [2.84, 3.64, 20.13], [4.25, 5.78, 19.99], [2.84, 7.95, 20.13], [4.25, 1.45, 20.06]], "largest_force_eV_per_A": 0.065}, "run_times": ["structure search with the learned potential PET-MAD and D3 (108 atoms): 176 s on 16 vCPUs (AMD EPYC).", "r²SCAN+rVV10 relaxation of a slab in our DFT code, 3 runs (48 to 108 atoms): 45 to 746 s each on 16 vCPUs (AMD EPYC).", "r²SCAN+rVV10 single point of a slab in our DFT code (108 atoms): 3,558 s on 60 vCPUs (AMD EPYC).", "r²SCAN+rVV10 single point of a slab in our DFT code, 2 runs (48 to 60 atoms): 37 to 180 s each on 16 vCPUs (AMD EPYC)."]}